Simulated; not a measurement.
{"formula": "GeSi", "crystal": "ordered SiGe", "space_group": "F-43m", "property": "how much a point defect lowers the lattice thermal conductivity", "of": {"defect": "Sn on Si's site", "site": "4c (0.25, 0.25, 0.25)", "charge": 0, "unpaired_electrons": 0, "guest's_distance_from_that_site_in_r²SCAN_Å": 0.0, "masses_amu": {"Sn": 118.7, "Si": 28.1}, "1e20_per_cm3_as_percent_of_the_atoms": 0.21}, "series": ["Defects on Si's site in ordered SiGe, at a charge of 0, as scatterers of heat", "Sn on Si's site in ordered SiGe, at each charge, as a scatterer of heat", "Sn on Si's site in different crystals, at a charge of 0, as a scatterer of heat"], "method": {"programs": "VASP 6.6.1 for the forces, phono3py 4.13 for three-phonon scattering and the Boltzmann equation, FourPhonon 1.3 for four-phonon scattering, and our own scripts for the sum over the three lowest branches, isotope scattering (by Tamura's formula), relaxations, force constants and T-matrix", "steps": ["The defect's spin and starting structure were taken from a separate search of ours in VASP, among several structures. By that search's energies in r²SCAN, set against HSE06's band edges, this is its stable charge for Fermi levels from 0 to 1.09 eV above the valence-band top, in a gap of 1.09 eV.", "It was relaxed in r²SCAN in supercells of 64 and 216 sites, and from r²SCAN's structure in HSE06 and in PBEsol in 64, each at that method's own lattice constants. Since one k-point can distort a defect in the small supercell, r²SCAN relaxed it there with 4 symmetric ones, and the force that one alone then leaves was taken out of the other two methods' relaxations. Its distances and stretching constants are given for the large supercell in r²SCAN, and for the small one in the other two.", "In each of those, force constants were calculated for the guest and its first neighbours, and for any far-moved or spin-bearing atoms and their neighbours, by moves of ±0.02 Å, with symmetry used for equivalent atoms. In r²SCAN's small supercell that was done for the nearest 17 atoms, out to about the second neighbours, and every method takes the outer ones' part from there. HSE06 and PBEsol take the change from the small supercell to the large one from r²SCAN. Further out, to about 11 Å, the change in the force constants comes from the defect's strain and the pure crystal's third-order constants.", "Each phonon's rate of scattering is the T-matrix's, which holds to all orders for one defect in an endless crystal (after Mingo and others, 2010). It's averaged over the defect's orientations, multiplied by the concentration, and added to the phonon's other rates. A rate that is given for a frequency is a weighted mean over the phonons within about 12% of it, each scaled to it as the fourth power (or within about 20% and as the square, for the pure crystal's). So near a sharp resonance it can be far from the rate at that very frequency. Mass and bonds interfere, so their separate parts don't add up to the whole. A resonance here is a frequency at which one scattering channel's phase shift rises through an odd multiple of π/2, where that channel scatters as strongly as it can. It may be sharp or very broad, and is counted only if the shift goes on by at least 0.1π before it falls back. The shifts are found with the crystal's spectrum smoothed over about 0.2% of its highest frequency, so a resonance that needs a sharper feature of that spectrum, such as a flat band's edge, isn't counted. In 200 tests on coarser grids of frequencies and wavevectors, 96% gave the same result within 3%. In the others the lowest resonance moved by up to 60%, or was found on only one grid.", "The pure crystal was relaxed in each method, at 0 K and with no thermal expansion. HSE06's was relaxed in r²SCAN with the hybrid's change in the forces and stress added, as found in a supercell of 64 atoms.", "Its harmonic force constants come from moving each atom by ±0.02 Å, in r²SCAN in a supercell of 216 atoms. HSE06's and PBEsol's are those, plus the method's own difference from r²SCAN in 64 atoms. Each supercell has one k-point, away from Γ, and a cutoff of 420 eV. The host's Ge has its d shell in the PAW core. The dipoles' long-range part has VASP's Born charges in PBEsol, and the electronic permittivity in r²SCAN from our DFT code.", "Its third- and fourth-order constants were fitted to the forces in small, randomly shaken supercells, in r²SCAN and in PBEsol. HSE06 has no fit of its own. It takes r²SCAN's, with the third order multiplied by 1.01, the ratio of the two methods' cubic forces in one shaken supercell.", "The conductivity is the lattice's alone, with three-phonon, four-phonon and natural isotope scattering, and is a mean over directions unless one is named. Relaxation times were summed over a mesh of 29,791 wavevectors, except in the three lowest branches, which our own script summed over 6,000 distinct ones that crowd towards Γ. There the three- and four-phonon rates are interpolated, with the three-phonon ones near Γ calculated on meshes two and four times as fine. For longer waves than were calculated, both are taken to fall as the square of the frequency. What the full solution of the Boltzmann equation adds to the relaxation times' result was taken from a mesh of 9,261 wavevectors, and the tunnelling between branches was added."], "known_error": "This method missed our pass mark against measurements at 300 K. For 11 impurities that give few free carriers, r²SCAN's added thermal resistivity is typically off by a factor of 1.6, either way, where the mark was 1.5. The worst three are off by 2.5 to 3, and the conductivity itself typically by 22%. Of 21 pairs of their samples that differ clearly, 15 are in the right order. A twelfth impurity gave no result. The change in the force constants is cut off beyond the nearest atoms, in every method alike. Against r²SCAN's own forces for a frozen sound wave, on ten dopants, that put the bonds' part of the scattering off by about 10% in the middle of the acoustic band, and by a typical factor of 1.5 (2.7 at worst) at the lowest frequencies tested, either way. Against published calculations of 12 defects, r²SCAN's added resistivity is within 40% for nine. For three shallow dopants it's about two to four times smaller than theirs, which we haven't explained."}, "results": {"r²SCAN": {"mean_conductivity_at_300_K_W_per_m_K": {"pure": 128, "1e17 per cm³": 127, "1e18 per cm³": 122, "1e19 per cm³": 96.9, "1e20 per cm³": 54.0, "1e21 per cm³": 22.6}, "defects_per_cm3_that_lower_it_by": {"a tenth": 2.4e+18, "half": 5.9e+19}, "with_1e20_defects_per_cm3": {"fall_at_300_K_percent": 58, "added_thermal_resistivity_at_300_K_m_K_per_kW": 11, "conductivity_at_300_K_with_part_of_the_scattering_W_per_m_K": {"the change of mass alone": 60.2, "the change of the bonds alone": 103}, "other_conductivities_W_per_m_K": {"at 200 K": {"pure": 194, "with_defects": 76.2}, "at 400 K": {"pure": 95.0, "with_defects": 43.5}, "at 600 K": {"pure": 61.1, "with_defects": 32.1}, "with boundaries that limit free paths to 20 nm, at 300 K": {"pure": 10.5, "with_defects": 8.41}, "with boundaries that limit free paths to 100 nm, at 300 K": {"pure": 29.5, "with_defects": 17.8}, "with boundaries that limit free paths to 1000 nm, at 300 K": {"pure": 73.1, "with_defects": 31.1}}, "below_which_half_of_the_heat_is_carried_by_relaxation_times_at_300_K": {"frequency_THz": {"pure": 2.1}, "free_path_nm": {"pure": 780}}, "mean_scattering_rates_of_phonons_at_300_K_per_ns": {"0.5 THz": {"by_the_defects": 0.017, "by_their_mass_alone": 0.016, "by_their_bonds_alone": 0.0011, "in_the_pure_crystal": 0.74}, "1 THz": {"by_the_defects": 0.37, "by_their_mass_alone": 0.3, "by_their_bonds_alone": 0.018, "in_the_pure_crystal": 1.9}, "1.5 THz": {"by_the_defects": 3.8, "by_their_mass_alone": 2.3, "by_their_bonds_alone": 0.12, "in_the_pure_crystal": 2.6}, "2 THz": {"by_the_defects": 74, "by_their_mass_alone": 18, "by_their_bonds_alone": 0.75, "in_the_pure_crystal": 4.0}, "3 THz": {"by_the_defects": 61, "by_their_mass_alone": 52, "by_their_bonds_alone": 28, "in_the_pure_crystal": 22}, "4 THz": {"by_the_defects": 39, "by_their_mass_alone": 25, "by_their_bonds_alone": 15, "in_the_pure_crystal": 33}}}, "lowest_resonance": {"frequency_THz": 2.3}, "the_guest's_neighbours": [{"to": "4 Ge", "distance_Å": 2.58, "stretching_constant_eV_per_Å2": 7.6}], "Si's_neighbours_in_the_pure_crystal": [{"to": "4 Ge", "distance_Å": 2.4, "stretching_constant_eV_per_Å2": 7.3}], "principal_stiffnesses_against_moving_that_atom_alone_eV_per_Å2": {"Sn": [12.4, 12.4, 12.4], "Si in the pure crystal": [13.1, 13.1, 13.1]}}, "HSE06": {"mean_conductivity_at_300_K_W_per_m_K": {"pure": 133, "1e17 per cm³": 133, "1e18 per cm³": 126, "1e19 per cm³": 101, "1e20 per cm³": 57.2, "1e21 per cm³": 24.3}, "defects_per_cm3_that_lower_it_by": {"a tenth": 2.3e+18, "half": 6.2e+19}, "with_1e20_defects_per_cm3": {"fall_at_300_K_percent": 57, "added_thermal_resistivity_at_300_K_m_K_per_kW": 10, "conductivity_at_300_K_with_part_of_the_scattering_W_per_m_K": {"the change of mass alone": 63.5, "the change of the bonds alone": 107}, "other_conductivities_W_per_m_K": {"at 200 K": {"pure": 203, "with_defects": 81.3}, "at 400 K": {"pure": 99.5, "with_defects": 46.0}, "at 600 K": {"pure": 64.4, "with_defects": 33.9}, "with boundaries that limit free paths to 20 nm, at 300 K": {"pure": 10.7, "with_defects": 8.64}, "with boundaries that limit free paths to 100 nm, at 300 K": {"pure": 30.5, "with_defects": 18.4}, "with boundaries that limit free paths to 1000 nm, at 300 K": {"pure": 75.5, "with_defects": 32.2}}, "below_which_half_of_the_heat_is_carried_by_relaxation_times_at_300_K": {"frequency_THz": {"pure": 2.2}, "free_path_nm": {"pure": 810}}, "mean_scattering_rates_of_phonons_at_300_K_per_ns": {"0.5 THz": {"by_the_defects": 0.017, "by_their_mass_alone": 0.015, "by_their_bonds_alone": 0.0011, "in_the_pure_crystal": 0.68}, "1 THz": {"by_the_defects": 0.36, "by_their_mass_alone": 0.3, "by_their_bonds_alone": 0.018, "in_the_pure_crystal": 1.9}, "1.5 THz": {"by_the_defects": 3.7, "by_their_mass_alone": 2.3, "by_their_bonds_alone": 0.12, "in_the_pure_crystal": 2.6}, "2 THz": {"by_the_defects": 72, "by_their_mass_alone": 17, "by_their_bonds_alone": 0.72, "in_the_pure_crystal": 3.8}, "3 THz": {"by_the_defects": 60, "by_their_mass_alone": 52, "by_their_bonds_alone": 28, "in_the_pure_crystal": 22}, "4 THz": {"by_the_defects": 39, "by_their_mass_alone": 25, "by_their_bonds_alone": 15, "in_the_pure_crystal": 30}}}, "lowest_resonance": {"frequency_THz": 2.3}, "the_guest's_neighbours": [{"to": "4 Ge", "distance_Å": 2.57, "stretching_constant_eV_per_Å2": 8.1}], "Si's_neighbours_in_the_pure_crystal": [{"to": "4 Ge", "distance_Å": 2.4, "stretching_constant_eV_per_Å2": 7.7}], "principal_stiffnesses_against_moving_that_atom_alone_eV_per_Å2": {"Sn": [12.6, 12.6, 12.6], "Si in the pure crystal": [13.5, 13.5, 13.5]}}, "PBEsol": {"mean_conductivity_at_300_K_W_per_m_K": {"pure": 107, "1e17 per cm³": 107, "1e18 per cm³": 102, "1e19 per cm³": 82.7, "1e20 per cm³": 49.2, "1e21 per cm³": 21.6}, "defects_per_cm3_that_lower_it_by": {"a tenth": 2.4e+18, "half": 7.5e+19}, "with_1e20_defects_per_cm3": {"fall_at_300_K_percent": 54, "added_thermal_resistivity_at_300_K_m_K_per_kW": 11, "conductivity_at_300_K_with_part_of_the_scattering_W_per_m_K": {"the change of mass alone": 54.9, "the change of the bonds alone": 87.1}, "other_conductivities_W_per_m_K": {"at 200 K": {"pure": 168, "with_defects": 70.2}, "at 400 K": {"pure": 77.5, "with_defects": 38.9}, "at 600 K": {"pure": 48.1, "with_defects": 27.9}, "with boundaries that limit free paths to 20 nm, at 300 K": {"pure": 9.7, "with_defects": 7.88}, "with boundaries that limit free paths to 100 nm, at 300 K": {"pure": 26.1, "with_defects": 16.4}, "with boundaries that limit free paths to 1000 nm, at 300 K": {"pure": 61.0, "with_defects": 28.3}}, "below_which_half_of_the_heat_is_carried_by_relaxation_times_at_300_K": {"frequency_THz": {"pure": 1.9}, "free_path_nm": {"pure": 840}}, "mean_scattering_rates_of_phonons_at_300_K_per_ns": {"0.5 THz": {"by_the_defects": 0.022, "by_their_mass_alone": 0.02, "by_their_bonds_alone": 0.0015, "in_the_pure_crystal": 0.9}, "1 THz": {"by_the_defects": 0.53, "by_their_mass_alone": 0.4, "by_their_bonds_alone": 0.027, "in_the_pure_crystal": 2.1}, "1.5 THz": {"by_the_defects": 8.0, "by_their_mass_alone": 3.6, "by_their_bonds_alone": 0.2, "in_the_pure_crystal": 2.7}, "2 THz": {"by_the_defects": 160, "by_their_mass_alone": 47, "by_their_bonds_alone": 2.8, "in_the_pure_crystal": 7.5}, "3 THz": {"by_the_defects": 41, "by_their_mass_alone": 28, "by_their_bonds_alone": 31, "in_the_pure_crystal": 34}, "4 THz": {"by_the_defects": 38, "by_their_mass_alone": 23, "by_their_bonds_alone": 18, "in_the_pure_crystal": 35}}}, "lowest_resonance": {"frequency_THz": 2.0}, "the_guest's_neighbours": [{"to": "4 Ge", "distance_Å": 2.57, "stretching_constant_eV_per_Å2": 7.5}], "Si's_neighbours_in_the_pure_crystal": [{"to": "4 Ge", "distance_Å": 2.41, "stretching_constant_eV_per_Å2": 7.2}], "principal_stiffnesses_against_moving_that_atom_alone_eV_per_Å2": {"Sn": [11.5, 11.5, 11.5], "Si in the pure crystal": [12.3, 12.3, 12.3]}}}, "agreement": "At 300 K, 1e20 of these defects per cm³ lower the mean conductivity by 58% in r²SCAN, 57% in HSE06 and 54% in PBEsol. So the methods agree closely on the added resistivity, whose largest value is 1.10 times the smallest. Beside that of the Si that it replaces, the guest's mean stiffness is 6% lower in r²SCAN, 6% lower in HSE06 and 6% lower in PBEsol. In every method the change of mass alone scatters more than that of the bonds. The lowest resonance is at 2.3 THz in r²SCAN, 2.3 THz in HSE06 and 2.0 THz in PBEsol.", "structure": {"host": {"cell_in_Å": {"r²SCAN": {"a": 5.553}, "HSE06": {"a": 5.546}, "PBEsol": {"a": 5.56}}, "sites_in_r²SCAN": [["Ge", "4a", 0.0, 0.0, 0.0], ["Si", "4c", 0.25, 0.25, 0.25]], "starting_structure": "a calculated one from the Materials Project"}, "the_guest's_place_in_r²SCAN_as_fractions_of_the_cell": [0.25, 0.25, 0.25], "nearby_atoms_in_r²SCAN_in_Å_from_the_guest_with_x_along_a_and_y_in_the_plane_of_a_and_b": [["Sn", 0.0, 0.0, 0.0], ["Ge", -1.49, -1.49, -1.49], ["Ge", 1.49, 1.49, -1.49], ["Ge", 1.49, -1.49, 1.49], ["Ge", -1.49, 1.49, 1.49], ["Si", 2.81, 2.81, 0.0], ["Si", -2.81, -2.81, 0.0], ["Si", -2.81, -0.01, -2.81], ["Si", 0.0, 2.81, -2.81], ["Si", 2.81, -0.01, 2.81], ["Si", 0.0, -2.81, 2.81], ["Si", 2.81, -2.81, 0.01], ["Si", -0.01, -2.81, -2.81], ["Si", 2.81, 0.0, -2.81], ["Si", -2.81, 2.81, 0.01], ["Si", -2.81, 0.0, 2.81], ["Si", -0.01, 2.81, 2.81]]}, "notes": {"on all the methods": ["These values are for this defect alone, spread at random, with no clusters or precipitates. The higher concentrations may be far more than the crystal can dissolve.", "Spin–orbit coupling is left out.", "In r²SCAN, the added resistivity at 1e20 per cm³ changes by 1.3% without the finest mesh of wavevectors, by relaxation times, and by 1.2% if the second neighbours' own force constants come from the strain alone.", "The real material's atoms are disordered, which scatters phonons strongly. This ordered model conducts much better, so a defect lowers its conductivity by a larger share.", "The pure crystal's own force constants and scattering rates were calculated once beforehand, in 105 core-hours, which the runs below leave out."]}, "run_times": ["r²SCAN relaxation in VASP, 2 runs (64 to 216 atoms): 454 to 597 s each on 32 vCPUs (AMD EPYC).", "r²SCAN relaxation in VASP (64 atoms): 48 s on 16 vCPUs (AMD EPYC).", "r²SCAN force constants in VASP (64 atoms): 439 s on 16 vCPUs (AMD EPYC).", "the change in the force constants, and the supercell's stability, 4 runs: 2 to 3 s each on 4 vCPUs (AMD EPYC).", "r²SCAN force constants in VASP, 2 runs (216 atoms): 1,654 to 1,946 s each on 32 vCPUs (AMD EPYC).", "the T-matrix, and the Boltzmann equation in phono3py, 3 runs: 360 to 428 s each on 16 vCPUs (AMD EPYC).", "the scattering's phase shifts, for any resonances, 3 runs: 75 to 109 s each on 16 vCPUs (AMD EPYC, Intel Xeon).", "HSE06 relaxation in VASP (64 atoms): 336 s on 16 vCPUs (AMD EPYC).", "HSE06 force constants in VASP (64 atoms): 1,005 s on 16 vCPUs (AMD EPYC).", "PBEsol relaxation in VASP (64 atoms): 47 s on 16 vCPUs (AMD EPYC).", "PBEsol force constants in VASP (64 atoms): 148 s on 16 vCPUs (AMD EPYC)."]}